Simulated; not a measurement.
{"material": "amorphous Y₀.₉Nb₀.₁O₁.₆ on GaN", "family": "amorphous insulators on GaN and silicon carbide", "design": {"channel": "GaN", "host": "Y", "guest": "Nb", "share": 0.1, "nitrogen": 0}, "what": "one cell of amorphous Y₀.₉Nb₀.₁O₁.₆", "formula": "Nb4Y34O61", "method": "Quenched from the melt with the learned potential PET-MAD, which also gave the vibrations, and relaxed with its cell in r²SCAN (our DFT code). The gap with vibrations is from one snapshot, so its difference from the gap at rest is noisy. A gap is at Γ. It passes over one filled level for every 20 anions, and up to as many empty ones that are spread over fewer than ten atoms. The optical permittivity is from r²SCAN in VASP.", "check_against_measurements": {"summary": "Barriers for holes were compared with 18 photoemission values from three groups, mostly of simple oxides on GaN. A change of insulator within one group's values was 0.63 eV off, against 1.03 eV for predicting no change, but among the metal oxides alone it was hardly better than predicting no change. Barriers for electrons failed the same check (1.6 eV off, no better than no change), and oxynitrides, the interface's own dipole and the other properties are unchecked.", "properties": {"barrier for holes": {"bar": "missed, with an error in a change of 0.63 eV, where 0.5 was allowed and predicting no change gives 1.03", "least_change_taken_as_resolved": "0.65 eV"}}, "failed": {"barrier for electrons": "an error in a change of 1.63 eV, against a bar of 0.50 and 1.60 for predicting no change"}}, "known_limit": "Against 12 measured cases on GaN and SiC, ten of this method's conduction edges were within about 0.8 eV, as often high as low. MgO's was about 3 eV too low, and that of an oxide of Al and Ti 1.5 eV too high. So a change in the barrier for electrons between insulators was no better than predicting none.", "caveats": ["By our own rule, a cell is partly crystallised if its cations' strongest Bragg peak is over half a perfect crystal's. Glassy ones have 0.15 to 0.4 of it, and some lie between.", "The hybrid's gaps of these glasses can miss those of real films by about 2 eV either way. Silica's is 9.9 eV against a measured 8.9 (Afanas'ev and Stesmans, 2000), and MgO's barriers on GaN are 2.3 eV for holes and 0.1 for electrons, against a measured 1.2 and 2.8 (Supardan and colleagues, 2019)."], "quench_ps": 13.8, "partly_crystallised": false, "density_g_cm3": 5.008, "optical_permittivity_zz": 3.945, "gap_ev": {"r2scan": 3.659, "hse06": 4.715, "dielectric_dependent_pbe0": 5.512, "dielectric_dependent_pbe0_with_vibrations": 5.518}, "cations": {"Nb": {"anions_around": 6.0, "median_bond_angstrom": 1.971}, "Y": {"anions_around": 6.382, "median_bond_angstrom": 2.298}}, "largest_force_left_ev_angstrom": 0.022, "structure_from_learned_potential": {"lattice_angstrom": [[11.396, 0.0, 0.0], [0.0, 11.396, 0.0], [0.0, 0.0, 11.396]], "sites_fractional": [["O", 0.2452, 0.3531, 0.2714], ["Y", 0.4522, 0.902, 0.8795], ["O", 0.8851, 0.2117, 0.6487], ["O", 0.13, 0.8999, 0.8554], ["Y", 0.9907, 0.3177, 0.7757], ["Y", 0.1179, 0.4928, 0.5288], ["O", 0.4969, 0.3516, 0.3533], ["Y", 0.4993, 0.1159, 0.6593], ["O", 0.1242, 0.6819, 0.9725], ["O", 0.3788, 0.695, 0.2487], ["Y", 0.9809, 0.1768, 0.0472], ["O", 0.9349, 0.5655, 0.5538], ["O", 0.5869, 0.7646, 0.5642], ["O", 0.0135, 0.7413, 0.6972], ["O", 0.656, 0.7133, 0.3169], ["Y", 0.2862, 0.727, 0.0748], ["Y", 0.7351, 0.3499, 0.0089], ["Y", 0.7373, 0.6509, 0.4748], ["O", 0.8849, 0.6668, 0.8835], ["Y", 0.9449, 0.8643, 0.8988], ["O", 0.3018, 0.7798, 0.5453], ["O", 0.9365, 0.047, 0.4455], ["Y", 0.699, 0.6998, 0.9233], ["Nb", 0.6445, 0.4232, 0.7383], ["O", 0.1217, 0.0387, 0.6345], ["O", 0.8115, 0.44, 0.7185], ["O", 0.311, 0.5267, 0.0988], ["O", 0.4823, 0.4808, 0.7098], ["O", 0.6653, 0.0137, 0.6035], ["Y", 0.6054, 0.2245, 0.2337], ["Y", 0.9987, 0.5476, 0.9893], ["O", 0.1498, 0.1321, 0.1415], ["Y", 0.9312, 0.4036, 0.248], ["O", 0.8811, 0.0424, 0.9398], ["O", 0.4146, 0.1778, 0.1828], ["O", 0.6078, 0.8141, 0.797], ["O", 0.3641, 0.7158, 0.8786], ["O", 0.2456, 0.5648, 0.6732], ["O", 0.1159, 0.2227, 0.891], ["Y", 0.6804, 0.5667, 0.2002], ["Y", 0.801, 0.3502, 0.5088], ["Y", 0.3468, 0.5098, 0.2909], ["Nb", 0.503, 0.4039, 0.5084], ["O", 0.6435, 0.0051, 0.2594], ["O", 0.5824, 0.0542, 0.8383], ["O", 0.5966, 0.2937, 0.6109], ["Y", 0.4225, 0.6653, 0.6228], ["O", 0.8385, 0.9205, 0.7395], ["Y", 0.1883, 0.7186, 0.7955], ["Y", 0.7522, 0.0032, 0.0936], ["O", 0.1797, 0.8601, 0.1837], ["O", 0.9842, 0.3494, 0.4311], ["O", 0.3629, 0.9272, 0.3305], ["O", 0.9112, 0.0358, 0.1821], ["O", 0.804, 0.839, 0.5159], ["O", 0.1803, 0.1123, 0.4016], ["O", 0.8343, 0.2746, 0.1597], ["Y", 0.2357, 0.7653, 0.3599], ["Y", 0.4675, 0.5154, 0.9901], ["O", 0.3539, 0.3476, 0.5429], ["O", 0.3677, 0.9639, 0.7126], ["O", 0.4309, 0.8711, 0.0785], ["Nb", 0.6927, 0.8568, 0.655], ["O", 0.3679, 0.3577, 0.9371], ["O", 0.5779, 0.6588, 0.0651], ["Y", 0.2144, 0.0698, 0.8089], ["O", 0.6453, 0.5076, 0.8846], ["Y", 0.2842, 0.9726, 0.525], ["Y", 0.7503, 0.0333, 0.4196], ["O", 0.1328, 0.3284, 0.6397], ["Y", 0.4806, 0.1916, 0.9416], ["O", 0.7844, 0.49, 0.3524], ["O", 0.6453, 0.1731, 0.052], ["O", 0.8352, 0.519, 0.096], ["Y", 0.0627, 0.0001, 0.2857], ["O", 0.7854, 0.834, 0.0206], ["Y", 0.5153, 0.834, 0.253], ["O", 0.369, 0.2027, 0.7631], ["Y", 0.9848, 0.9045, 0.5784], ["O", 0.0531, 0.3872, 0.0883], ["O", 0.7622, 0.6787, 0.6889], ["O", 0.189, 0.5772, 0.3783], ["O", 0.3467, 0.0548, 0.9569], ["O", 0.7185, 0.2181, 0.3978], ["Y", 0.335, 0.2136, 0.3631], ["Y", 0.051, 0.1863, 0.5231], ["Y", 0.3101, 0.0125, 0.1442], ["Y", 0.3026, 0.3764, 0.7387], ["O", 0.026, 0.5081, 0.7988], ["Nb", 0.9107, 0.6102, 0.7143], ["O", 0.58, 0.4113, 0.1232], ["O", 0.6564, 0.4892, 0.5603], ["O", 0.8669, 0.2663, 0.9059], ["O", 0.0997, 0.8732, 0.4338], ["O", 0.4206, 0.1036, 0.4939], ["Y", 0.7738, 0.1159, 0.797], ["O", 0.4507, 0.5571, 0.4663], ["Y", 0.2328, 0.3181, 0.0871], ["O", 0.6376, 0.2856, 0.8314]]}, "structure_after_r2scan": {"lattice_angstrom": [[11.1, -0.042, -0.159], [-0.042, 11.723, 0.229], [-0.159, 0.229, 11.144]], "sites_fractional": [["O", 0.2181, 0.357, 0.2615], ["Y", 0.4646, 0.9052, 0.8821], ["O", 0.888, 0.2086, 0.6542], ["O", 0.1099, 0.9001, 0.8025], ["Y", 0.989, 0.3167, 0.7887], ["Y", 0.1139, 0.4892, 0.5314], ["O", 0.4864, 0.3785, 0.3479], ["Y", 0.5104, 0.127, 0.6588], ["O", 0.1169, 0.7158, 0.9669], ["O", 0.371, 0.6939, 0.2526], ["Y", 0.9686, 0.1659, 0.06], ["O", 0.9257, 0.5529, 0.5537], ["O", 0.5887, 0.7738, 0.5305], ["O", 0.0141, 0.7223, 0.6766], ["O", 0.6741, 0.7027, 0.3034], ["Y", 0.2912, 0.7373, 0.072], ["Y", 0.7432, 0.35, 0.0059], ["Y", 0.7531, 0.6476, 0.4697], ["O", 0.8892, 0.6644, 0.884], ["Y", 0.9564, 0.8499, 0.9173], ["O", 0.2981, 0.7811, 0.5864], ["O", 0.9451, 0.045, 0.4607], ["Y", 0.6966, 0.6978, 0.9068], ["Nb", 0.6427, 0.4217, 0.7351], ["O", 0.1396, 0.0543, 0.6312], ["O", 0.8135, 0.4329, 0.723], ["O", 0.2969, 0.543, 0.0828], ["O", 0.477, 0.4864, 0.707], ["O", 0.6704, 0.013, 0.5991], ["Y", 0.5986, 0.2472, 0.2345], ["Y", 0.0209, 0.5555, 0.9946], ["O", 0.1453, 0.1177, 0.146], ["Y", 0.9514, 0.4041, 0.2444], ["O", 0.8943, 0.0251, 0.9543], ["O", 0.4039, 0.1887, 0.1875], ["O", 0.5894, 0.8017, 0.7675], ["O", 0.3698, 0.7227, 0.873], ["O", 0.2379, 0.5579, 0.6794], ["O", 0.1212, 0.2142, 0.9011], ["Y", 0.6898, 0.5628, 0.1893], ["Y", 0.7952, 0.3523, 0.5025], ["Y", 0.3218, 0.5141, 0.2792], ["Nb", 0.4882, 0.4294, 0.5063], ["O", 0.6351, 0.98, 0.2596], ["O", 0.5998, 0.0488, 0.8542], ["O", 0.5886, 0.3069, 0.6021], ["Y", 0.4488, 0.6804, 0.6399], ["O", 0.8387, 0.9064, 0.7461], ["Y", 0.1977, 0.7244, 0.7682], ["Y", 0.7316, 0.9925, 0.0904], ["O", 0.1798, 0.8637, 0.1933], ["O", 0.9868, 0.3506, 0.4345], ["O", 0.3685, 0.9124, 0.3524], ["O", 0.8836, 0.0333, 0.2099], ["O", 0.8159, 0.8388, 0.5131], ["O", 0.1821, 0.1135, 0.398], ["O", 0.8431, 0.2793, 0.1652], ["Y", 0.236, 0.7623, 0.3756], ["Y", 0.4607, 0.5167, 0.9797], ["O", 0.3345, 0.3623, 0.5321], ["O", 0.3796, 0.979, 0.7176], ["O", 0.4397, 0.872, 0.0899], ["Nb", 0.699, 0.8567, 0.6359], ["O", 0.3651, 0.3535, 0.9409], ["O", 0.5739, 0.6502, 0.0509], ["Y", 0.2184, 0.0719, 0.8099], ["O", 0.648, 0.506, 0.8803], ["Y", 0.2932, 0.9768, 0.528], ["Y", 0.7619, 0.0368, 0.3992], ["O", 0.1265, 0.328, 0.6504], ["Y", 0.4811, 0.1915, 0.9448], ["O", 0.7896, 0.4814, 0.3463], ["O", 0.6451, 0.1761, 0.0645], ["O", 0.8508, 0.5185, 0.0934], ["Y", 0.0604, 0.9963, 0.2978], ["O", 0.7705, 0.8303, 0.0119], ["Y", 0.5229, 0.8207, 0.2764], ["O", 0.3737, 0.2048, 0.7632], ["Y", 0.0014, 0.9107, 0.6052], ["O", 0.0505, 0.3784, 0.0664], ["O", 0.7568, 0.6726, 0.6851], ["O", 0.1666, 0.5816, 0.3686], ["O", 0.3501, 0.0496, 0.9656], ["O", 0.7155, 0.2156, 0.3949], ["Y", 0.3254, 0.2315, 0.3687], ["Y", 0.0502, 0.1892, 0.527], ["Y", 0.3201, 0.0083, 0.1633], ["Y", 0.2996, 0.3759, 0.7401], ["O", 0.0258, 0.5027, 0.8104], ["Nb", 0.91, 0.6029, 0.7176], ["O", 0.5858, 0.4098, 0.1148], ["O", 0.6529, 0.4986, 0.5538], ["O", 0.858, 0.2426, 0.9074], ["O", 0.111, 0.8774, 0.4501], ["O", 0.4235, 0.1157, 0.492], ["Y", 0.7894, 0.0965, 0.7968], ["O", 0.4317, 0.5763, 0.47], ["Y", 0.2253, 0.2939, 0.0764], ["O", 0.6267, 0.2877, 0.8312]]}, "run_times": ["r²SCAN and HSE06 on the channel's crystal in our DFT code (4 atoms): 11 s on 16 vCPUs (Intel Xeon).", "melt, quench and vibrations of the glass with PET-MAD, 6 runs (99 atoms): 1,892 to 1,961 s each on 4 vCPUs (AMD EPYC).", "r²SCAN relaxation of the glass in our DFT code, 6 runs (99 atoms): 139 to 394 s each on 16 vCPUs (AMD EPYC).", "levels of the glass in our DFT code, once with HSE06 and twice with dielectric-dependent PBE0, 6 runs (99 atoms): 186 to 513 s each on 16 vCPUs (AMD EPYC).", "melt and quench of the insulator on the channel with PET-MAD, 10 runs (281 atoms): 784 to 1,412 s each on 16 vCPUs (AMD EPYC, Intel Xeon).", "r²SCAN relaxation of the stack in our DFT code, 10 runs (371 atoms): 398 to 1,115 s each on 16 vCPUs (AMD EPYC, Intel Xeon)."]}